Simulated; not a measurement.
{"material": "amorphous Al₀.₆Sc₀.₄O₁.₅ on 4H-SiC", "family": "amorphous insulators on GaN and silicon carbide", "design": {"channel": "4H-SiC", "host": "Al", "guest": "Sc", "share": 0.4, "nitrogen": 0}, "what": "one periodic stack of amorphous Al₀.₆Sc₀.₄O₁.₅ and 4H-SiC(0001), with two interfaces", "formula": "Al25Sc17C120H24O75Si120", "method": "Quenched from the melt with the learned potential PET-MAD, and partly relaxed in r²SCAN with the channel's inner planes held. The barriers use this stack's line-up, HSE06 edges for the channel, and dielectric-dependent PBE0 edges for the vibrating glass. The channel is two mirrored halves, whose backs are capped with hydrogen and face each other across a gap.", "check_against_measurements": {"summary": "Barriers for holes were compared with 18 photoemission values from three groups, mostly of simple oxides on GaN. A change of insulator within one group's values was 0.63 eV off, against 1.03 eV for predicting no change, but among the metal oxides alone it was hardly better than predicting no change. Barriers for electrons failed the same check (1.6 eV off, no better than no change), and oxynitrides, the interface's own dipole and the other properties are unchecked.", "properties": {"barrier for holes": {"bar": "missed, with an error in a change of 0.63 eV, where 0.5 was allowed and predicting no change gives 1.03", "least_change_taken_as_resolved": "0.65 eV"}}, "failed": {"barrier for electrons": "an error in a change of 1.63 eV, against a bar of 0.50 and 1.60 for predicting no change"}}, "known_limit": "Against 12 measured cases on GaN and SiC, ten of this method's conduction edges were within about 0.8 eV, as often high as low. MgO's was about 3 eV too low, and that of an oxide of Al and Ti 1.5 eV too high. So a change in the barrier for electrons between insulators was no better than predicting none.", "caveats": ["By our own rule, a cell is partly crystallised if its cations' strongest Bragg peak is over half a perfect crystal's. Glassy ones have 0.15 to 0.4 of it, and some lie between.", "The hybrid's gaps of these glasses can miss those of real films by about 2 eV either way. Silica's is 9.9 eV against a measured 8.9 (Afanas'ev and Stesmans, 2000), and MgO's barriers on GaN are 2.3 eV for holes and 0.1 for electrons, against a measured 1.2 and 2.8 (Supardan and colleagues, 2019)."], "against_photoemission": "This very pair wasn't compared. In the check's Al₂O₃ on 4H-SiC, the insulator's conduction edge over the channel's valence edge is 0.82 eV below one group's measured value, and the barrier for holes is 0.71 eV above one group's measured value. This design may miss by another amount.", "quench_ps": 13.8, "partly_crystallised": false, "strongest_bragg_peak_of_the_cations": 0.253, "barriers_ev": {"electrons": 1.503, "holes": 1.872}, "r2scan_gap_at_one_k_point_ev": 2.975, "largest_force_left_ev_angstrom": 0.123, "structure_from_learned_potential": {"lattice_angstrom": [[9.228, 5.328, 0.0], [-9.228, 5.328, 0.0], [0.0, 0.0, 42.974]], "sites_fractional": [["Si", 0.0023, 0.4995, 0.6394], ["Si", 0.1665, 0.8338, 0.637], ["Si", 0.0003, 0.0003, 0.6386], ["Si", 0.1667, 0.3326, 0.6363], ["Si", 0.3343, 0.6665, 0.6391], ["Si", 0.3317, 0.1646, 0.6384], ["Si", 0.4973, 0.5017, 0.6368], ["Si", 0.6679, 0.8376, 0.6388], ["Si", 0.5016, 0.0087, 0.6394], ["Si", 0.6689, 0.343, 0.6363], ["Si", 0.8388, 0.673, 0.6364], ["Si", 0.8354, 0.1711, 0.6393], ["C", 0.1675, 0.6672, 0.6241], ["C", 0.3336, 0.0007, 0.6232], ["C", 0.1665, 0.1657, 0.6234], ["C", 0.3322, 0.5013, 0.6225], ["C", 0.4998, 0.8376, 0.625], ["C", 0.4968, 0.3334, 0.6232], ["C", 0.6674, 0.6687, 0.6235], ["C", 0.8357, 0.0042, 0.6241], ["C", 0.6694, 0.172, 0.6243], ["C", 0.8387, 0.5053, 0.6229], ["C", 0.0031, 0.838, 0.6225], ["C", 0.0002, 0.3338, 0.6234], ["Si", 0.1667, 0.6665, 0.5796], ["Si", 0.3335, 1.0, 0.5792], ["Si", 0.1664, 0.1661, 0.5792], ["Si", 0.3331, 0.5004, 0.5788], ["Si", 0.4996, 0.8342, 0.58], ["Si", 0.4989, 0.3329, 0.5791], ["Si", 0.6666, 0.6671, 0.5793], ["Si", 0.8339, 0.0011, 0.5796], ["Si", 0.6672, 0.1671, 0.5796], ["Si", 0.8348, 0.501, 0.579], ["Si", 0.0006, 0.8344, 0.5787], ["Si", 0.9996, 0.3332, 0.5793], ["C", 0.1667, 0.5, 0.5646], ["C", 0.3333, 0.8333, 0.5646], ["C", 0.1667, 1.0, 0.5646], ["C", 0.3333, 0.3333, 0.5646], ["C", 0.5, 0.6667, 0.5646], ["C", 0.5, 0.1667, 0.5646], ["C", 0.6667, 0.5, 0.5646], ["C", 0.8333, 0.8333, 0.5646], ["C", 0.6667, 1.0, 0.5646], ["C", 0.8333, 0.3333, 0.5646], ["C", 0.0, 0.6667, 0.5646], ["C", 0.0, 0.1667, 0.5646], ["Si", 0.1667, 0.5, 0.5205], ["Si", 0.3333, 0.8333, 0.5205], ["Si", 0.1667, 1.0, 0.5205], ["Si", 0.3333, 0.3333, 0.5205], ["Si", 0.5, 0.6667, 0.5205], ["Si", 0.5, 0.1667, 0.5205], ["Si", 0.6667, 0.5, 0.5205], ["Si", 0.8333, 0.8333, 0.5205], ["Si", 0.6667, 1.0, 0.5205], ["Si", 0.8333, 0.3333, 0.5205], ["Si", 0.0, 0.6667, 0.5205], ["Si", 0.0, 0.1667, 0.5205], ["C", 0.1667, 0.6667, 0.5058], ["C", 0.3333, 0.0, 0.5058], ["C", 0.1667, 0.1667, 0.5058], ["C", 0.3333, 0.5, 0.5058], ["C", 0.5, 0.8333, 0.5058], ["C", 0.5, 0.3333, 0.5058], ["C", 0.6667, 0.6667, 0.5058], ["C", 0.8333, 0.0, 0.5058], ["C", 0.6667, 0.1667, 0.5058], ["C", 0.8333, 0.5, 0.5058], ["C", 0.0, 0.8333, 0.5058], ["C", 0.0, 0.3333, 0.5058], ["Si", 0.1667, 0.6667, 0.4619], ["Si", 0.3333, 0.0, 0.4619], ["Si", 0.1667, 0.1667, 0.4619], ["Si", 0.3333, 0.5, 0.4619], ["Si", 0.5, 0.8333, 0.4619], ["Si", 0.5, 0.3333, 0.4619], ["Si", 0.6667, 0.6667, 0.4619], ["Si", 0.8333, 0.0, 0.4619], ["Si", 0.6667, 0.1667, 0.4619], ["Si", 0.8333, 0.5, 0.4619], ["Si", 0.0, 0.8333, 0.4619], ["Si", 0.0, 0.3333, 0.4619], ["C", 1.0, 0.5, 0.4474], ["C", 0.1667, 0.8333, 0.4474], ["C", 0.0, 0.0, 0.4474], ["C", 0.1667, 0.3333, 0.4474], ["C", 0.3333, 0.6667, 0.4474], ["C", 0.3333, 0.1667, 0.4474], ["C", 0.5, 0.5, 0.4474], ["C", 0.6667, 0.8333, 0.4474], ["C", 0.5, 1.0, 0.4474], ["C", 0.6667, 0.3333, 0.4474], ["C", 0.8333, 0.6667, 0.4474], ["C", 0.8333, 0.1667, 0.4474], ["Si", 1.0, 0.5, 0.4033], ["Si", 0.1667, 0.8333, 0.4033], ["Si", 0.0, 0.0, 0.4033], ["Si", 0.1667, 0.3333, 0.4033], ["Si", 0.3333, 0.6667, 0.4033], ["Si", 0.3333, 0.1667, 0.4033], ["Si", 0.5, 0.5, 0.4033], ["Si", 0.6667, 0.8333, 0.4033], ["Si", 0.5, 1.0, 0.4033], ["Si", 0.6667, 0.3333, 0.4033], ["Si", 0.8333, 0.6667, 0.4033], ["Si", 0.8333, 0.1667, 0.4033], ["C", 0.1667, 0.6667, 0.3887], ["C", 0.3333, 0.0, 0.3887], ["C", 0.1667, 0.1667, 0.3887], ["C", 0.3333, 0.5, 0.3887], ["C", 0.5, 0.8333, 0.3887], ["C", 0.5, 0.3333, 0.3887], ["C", 0.6667, 0.6667, 0.3887], ["C", 0.8333, 0.0, 0.3887], ["C", 0.6667, 0.1667, 0.3887], ["C", 0.8333, 0.5, 0.3887], ["C", 0.0, 0.8333, 0.3887], ["C", 0.0, 0.3333, 0.3887], ["H", 0.1667, 0.6667, 0.3638], ["H", 0.3333, 0.0, 0.3638], ["H", 0.1667, 0.1667, 0.3638], ["H", 0.3333, 0.5, 0.3638], ["H", 0.5, 0.8333, 0.3638], ["H", 0.5, 0.3333, 0.3638], ["H", 0.6667, 0.6667, 0.3638], ["H", 0.8333, 0.0, 0.3638], ["H", 0.6667, 0.1667, 0.3638], ["H", 0.8333, 0.5, 0.3638], ["H", 0.0, 0.8333, 0.3638], ["H", 0.0, 0.3333, 0.3638], ["Si", 0.0013, 0.5029, 0.9993], ["Si", 0.1695, 0.838, 0.9984], ["Si", 0.9984, 0.0083, 0.0009], ["Si", 0.1695, 0.3371, 0.9986], ["Si", 0.3371, 0.6676, 0.0017], ["Si", 0.3297, 0.1702, 0.9986], ["Si", 0.5008, 0.5005, 0.0004], ["Si", 0.6706, 0.8315, 0.9998], ["Si", 0.5001, 0.9971, 0.0009], ["Si", 0.6657, 0.331, 0.9998], ["Si", 0.8302, 0.662, 0.9997], ["Si", 0.8286, 0.1594, 0.9977], ["C", 0.168, 0.6703, 0.0137], ["C", 0.3333, 0.0029, 0.0135], ["C", 0.1668, 0.1704, 0.0149], ["C", 0.3336, 0.4999, 0.0154], ["C", 0.5038, 0.8334, 0.0152], ["C", 0.4991, 0.332, 0.0139], ["C", 0.6674, 0.6654, 0.0149], ["C", 0.8312, 0.9994, 0.0154], ["C", 0.6664, 0.165, 0.0141], ["C", 0.8336, 0.4986, 0.0146], ["C", 1.0, 0.8354, 0.0121], ["C", 0.9984, 0.332, 0.012], ["Si", 0.1667, 0.6676, 0.0584], ["Si", 0.3331, 0.0007, 0.0582], ["Si", 0.167, 0.1679, 0.0586], ["Si", 0.3332, 0.4996, 0.0588], ["Si", 0.5012, 0.8334, 0.0589], ["Si", 0.4996, 0.3328, 0.0583], ["Si", 0.6667, 0.6664, 0.0587], ["Si", 0.8327, 0.0001, 0.0588], ["Si", 0.6671, 0.1664, 0.0583], ["Si", 0.8332, 0.4995, 0.0586], ["Si", 0.0002, 0.8337, 0.0579], ["Si", 0.9995, 0.3327, 0.0576], ["C", 0.1667, 0.5, 0.0731], ["C", 0.3333, 0.8333, 0.0731], ["C", 0.1667, 1.0, 0.0731], ["C", 0.3333, 0.3333, 0.0731], ["C", 0.5, 0.6667, 0.0731], ["C", 0.5, 0.1667, 0.0731], ["C", 0.6667, 0.5, 0.0731], ["C", 0.8333, 0.8333, 0.0731], ["C", 0.6667, 1.0, 0.0731], ["C", 0.8333, 0.3333, 0.0731], ["C", 0.0, 0.6667, 0.0731], ["C", 0.0, 0.1667, 0.0731], ["Si", 0.1667, 0.5, 0.1172], ["Si", 0.3333, 0.8333, 0.1172], ["Si", 0.1667, 1.0, 0.1172], ["Si", 0.3333, 0.3333, 0.1172], ["Si", 0.5, 0.6667, 0.1172], ["Si", 0.5, 0.1667, 0.1172], ["Si", 0.6667, 0.5, 0.1172], ["Si", 0.8333, 0.8333, 0.1172], ["Si", 0.6667, 1.0, 0.1172], ["Si", 0.8333, 0.3333, 0.1172], ["Si", 0.0, 0.6667, 0.1172], ["Si", 0.0, 0.1667, 0.1172], ["C", 0.1667, 0.6667, 0.1319], ["C", 0.3333, 0.0, 0.1319], ["C", 0.1667, 0.1667, 0.1319], ["C", 0.3333, 0.5, 0.1319], ["C", 0.5, 0.8333, 0.1319], ["C", 0.5, 0.3333, 0.1319], ["C", 0.6667, 0.6667, 0.1319], ["C", 0.8333, 0.0, 0.1319], ["C", 0.6667, 0.1667, 0.1319], ["C", 0.8333, 0.5, 0.1319], ["C", 0.0, 0.8333, 0.1319], ["C", 0.0, 0.3333, 0.1319], ["Si", 0.1667, 0.6667, 0.1758], ["Si", 0.3333, 0.0, 0.1758], ["Si", 0.1667, 0.1667, 0.1758], ["Si", 0.3333, 0.5, 0.1758], ["Si", 0.5, 0.8333, 0.1758], ["Si", 0.5, 0.3333, 0.1758], ["Si", 0.6667, 0.6667, 0.1758], ["Si", 0.8333, 0.0, 0.1758], ["Si", 0.6667, 0.1667, 0.1758], ["Si", 0.8333, 0.5, 0.1758], ["Si", 0.0, 0.8333, 0.1758], ["Si", 0.0, 0.3333, 0.1758], ["C", 1.0, 0.5, 0.1903], ["C", 0.1667, 0.8333, 0.1903], ["C", 0.0, 0.0, 0.1903], ["C", 0.1667, 0.3333, 0.1903], ["C", 0.3333, 0.6667, 0.1903], ["C", 0.3333, 0.1667, 0.1903], ["C", 0.5, 0.5, 0.1903], ["C", 0.6667, 0.8333, 0.1903], ["C", 0.5, 1.0, 0.1903], ["C", 0.6667, 0.3333, 0.1903], ["C", 0.8333, 0.6667, 0.1903], ["C", 0.8333, 0.1667, 0.1903], ["Si", 1.0, 0.5, 0.2344], ["Si", 0.1667, 0.8333, 0.2344], ["Si", 0.0, 0.0, 0.2344], ["Si", 0.1667, 0.3333, 0.2344], ["Si", 0.3333, 0.6667, 0.2344], ["Si", 0.3333, 0.1667, 0.2344], ["Si", 0.5, 0.5, 0.2344], ["Si", 0.6667, 0.8333, 0.2344], ["Si", 0.5, 1.0, 0.2344], ["Si", 0.6667, 0.3333, 0.2344], ["Si", 0.8333, 0.6667, 0.2344], ["Si", 0.8333, 0.1667, 0.2344], ["C", 0.1667, 0.6667, 0.249], ["C", 0.3333, 0.0, 0.249], ["C", 0.1667, 0.1667, 0.249], ["C", 0.3333, 0.5, 0.249], ["C", 0.5, 0.8333, 0.249], ["C", 0.5, 0.3333, 0.249], ["C", 0.6667, 0.6667, 0.249], ["C", 0.8333, 0.0, 0.249], ["C", 0.6667, 0.1667, 0.249], ["C", 0.8333, 0.5, 0.249], ["C", 0.0, 0.8333, 0.249], ["C", 0.0, 0.3333, 0.249], ["H", 0.1667, 0.6667, 0.2739], ["H", 0.3333, 0.0, 0.2739], ["H", 0.1667, 0.1667, 0.2739], ["H", 0.3333, 0.5, 0.2739], ["H", 0.5, 0.8333, 0.2739], ["H", 0.5, 0.3333, 0.2739], ["H", 0.6667, 0.6667, 0.2739], ["H", 0.8333, 0.0, 0.2739], ["H", 0.6667, 0.1667, 0.2739], ["H", 0.8333, 0.5, 0.2739], ["H", 0.0, 0.8333, 0.2739], ["H", 0.0, 0.3333, 0.2739], ["Sc", 0.2226, 0.6829, 0.8649], ["O", 0.6196, 0.3812, 0.731], ["O", 0.9945, 0.1804, 0.7285], ["Al", 0.6886, 0.7644, 0.7518], ["O", 0.4418, 0.7503, 0.8554], ["Sc", 0.1122, 0.9867, 0.9341], ["O", 0.8346, 0.6762, 0.8339], ["O", 0.3177, 0.747, 0.9122], ["Al", 0.8436, 0.0027, 0.9326], ["O", 0.1715, 0.4799, 0.7208], ["O", 0.3084, 0.1787, 0.9603], ["O", 0.6774, 0.1594, 0.8744], ["Al", 0.8338, 0.4688, 0.9405], ["O", 0.807, 0.1253, 0.9599], ["Al", 0.3176, 0.4846, 0.6973], ["O", 0.0045, 0.5167, 0.9607], ["Al", 0.0118, 0.1861, 0.7715], ["O", 0.663, 0.9483, 0.9126], ["Al", 0.3767, 0.1413, 0.887], ["O", 0.3309, 0.3542, 0.7234], ["Sc", 0.6768, 0.544, 0.6997], ["O", 0.1863, 0.0218, 0.8901], ["O", 0.8628, 0.4179, 0.8529], ["O", 0.4869, 0.5044, 0.6752], ["O", 0.1638, 0.8366, 0.6761], ["O", 0.3439, 0.6725, 0.964], ["O", 0.454, 0.1668, 0.8491], ["Al", 0.7772, 0.0591, 0.8112], ["O", 0.4254, 0.7114, 0.7882], ["O", 0.671, 0.3711, 0.6736], ["O", 0.4336, 0.0472, 0.9117], ["O", 0.4971, 0.4982, 0.9626], ["O", 0.1712, 0.3269, 0.6749], ["Sc", 0.6506, 0.1398, 0.9284], ["Al", 0.0378, 0.1238, 0.8605], ["Al", 0.8781, 0.8428, 0.8113], ["O", 0.9655, 0.1312, 0.899], ["O", 0.4685, 0.3846, 0.7853], ["O", 0.8537, 0.6902, 0.6745], ["Al", 0.3473, 0.8919, 0.9362], ["O", 0.1712, 0.9885, 0.7259], ["Sc", 0.7984, 0.9859, 0.7084], ["O", 0.4811, 0.5383, 0.8322], ["O", 0.3367, 0.0022, 0.7841], ["O", 0.8208, 0.5653, 0.9079], ["Al", 0.5321, 0.7217, 0.8217], ["Al", 0.7812, 0.6915, 0.925], ["O", 0.1673, 0.1534, 0.7767], ["Al", 0.655, 0.2835, 0.8485], ["Sc", 0.1696, 0.1695, 0.7084], ["Sc", 0.1727, 0.6665, 0.7128], ["O", 0.6672, 0.3066, 0.807], ["O", 0.6435, 0.4427, 0.8594], ["Al", 0.1764, 0.993, 0.7699], ["Al", 0.3164, 0.9838, 0.6974], ["O", 0.0113, 0.9594, 0.842], ["O", 0.4952, 0.9841, 0.9627], ["Al", 0.4852, 0.4142, 0.7465], ["Sc", 0.5085, 0.7185, 0.9299], ["O", 0.5733, 0.5977, 0.7334], ["Al", 0.9916, 0.343, 0.7063], ["Sc", 0.9611, 0.4023, 0.8143], ["O", 0.9951, 0.0351, 0.9633], ["Sc", 0.2871, 0.3297, 0.809], ["Sc", 0.9187, 0.2946, 0.8831], ["Al", 0.4141, 0.0246, 0.8214], ["O", 0.0194, 0.8299, 0.7837], ["O", 0.3453, 0.8714, 0.7233], ["Sc", 0.48, 0.4846, 0.8784], ["O", 0.8452, 0.8351, 0.7263], ["O", 0.7079, 0.8842, 0.834], ["O", 0.7029, 0.7151, 0.79], ["O", 0.3156, 0.1408, 0.677], ["O", 0.043, 0.7126, 0.8727], ["O", 0.9051, 0.873, 0.9192], ["Al", 0.9856, 0.8281, 0.7036], ["O", 0.9916, 0.6875, 0.7252], ["O", 0.6757, 0.3295, 0.9616], ["O", 0.3533, 0.5037, 0.9145], ["O", 0.2161, 0.2598, 0.8506], ["O", 0.1669, 0.6659, 0.7624], ["O", 0.5779, 0.0139, 0.8148], ["O", 0.4961, 0.0402, 0.6773], ["O", 0.626, 0.6579, 0.904], ["O", 0.6843, 0.8242, 0.9616], ["O", 0.0024, 0.9925, 0.6778], ["O", 0.5996, 0.1368, 0.7491], ["Sc", 0.6074, 0.9434, 0.867], ["O", 0.1457, 0.385, 0.7873], ["Al", 0.2369, 0.5887, 0.7875], ["Al", 0.1147, 0.8882, 0.8592], ["O", 0.8393, 0.181, 0.6786], ["O", 0.8814, 0.497, 0.7814], ["O", 0.3273, 0.6439, 0.677], ["O", 0.9199, 0.1841, 0.8402], ["O", 0.0102, 0.4882, 0.6771], ["Al", 0.8546, 0.5785, 0.8662], ["Al", 0.7479, 0.3021, 0.7681], ["Al", 0.3529, 0.3593, 0.94], ["O", 0.6477, 0.9024, 0.743], ["O", 0.8308, 0.325, 0.9193], ["O", 0.8884, 0.0069, 0.7893], ["O", 0.8204, 0.6353, 0.9618], ["O", 0.1897, 0.3536, 0.9602], ["O", 0.8547, 0.2211, 0.7845], ["Al", 0.0027, 0.6682, 0.766], ["O", 0.8483, 0.3357, 0.7289], ["O", 0.1047, 0.4829, 0.8888], ["Sc", 0.6547, 0.5087, 0.8123], ["O", 0.1865, 0.861, 0.9584], ["Sc", 0.66, 0.2299, 0.7072], ["Sc", 0.1839, 0.5238, 0.9308], ["Sc", 0.4773, 0.9285, 0.7604], ["O", 0.1521, 0.5782, 0.8235], ["O", 0.2719, 0.8911, 0.8444], ["O", 0.6768, 0.8508, 0.676], ["O", 0.4119, 0.3029, 0.9054]]}, "structure_after_r2scan": {"lattice_angstrom": [[9.228, 5.328, 0.0], [-9.228, 5.328, 0.0], [0.0, 0.0, 42.974]], "sites_fractional": [["Si", 0.0013, 0.4979, 0.6392], ["Si", 0.1653, 0.8322, 0.6368], ["Si", 0.9992, 0.9986, 0.6385], ["Si", 0.1658, 0.3312, 0.6362], ["Si", 0.3334, 0.6651, 0.639], ["Si", 0.3312, 0.1635, 0.6383], ["Si", 0.4961, 0.5002, 0.6367], ["Si", 0.6667, 0.8361, 0.6389], ["Si", 0.5005, 0.0074, 0.6392], ["Si", 0.6682, 0.3418, 0.6364], ["Si", 0.8376, 0.6711, 0.6364], ["Si", 0.8346, 0.1696, 0.6391], ["C", 0.1668, 0.6661, 0.6241], ["C", 0.3324, 0.9993, 0.623], ["C", 0.1658, 0.1646, 0.6234], ["C", 0.3313, 0.5, 0.6224], ["C", 0.499, 0.8364, 0.625], ["C", 0.4964, 0.3323, 0.6232], ["C", 0.6665, 0.6675, 0.6236], ["C", 0.8345, 0.0025, 0.624], ["C", 0.6687, 0.171, 0.6242], ["C", 0.8378, 0.504, 0.6228], ["C", 0.0019, 0.8361, 0.6225], ["C", 0.9997, 0.3325, 0.6232], ["Si", 0.1666, 0.6663, 0.5796], ["Si", 0.3333, 0.9997, 0.5792], ["Si", 0.1663, 0.1658, 0.5792], ["Si", 0.3329, 0.5001, 0.5789], ["Si", 0.4994, 0.834, 0.5801], ["Si", 0.4987, 0.3327, 0.5792], ["Si", 0.6665, 0.6668, 0.5794], ["Si", 0.8339, 0.0008, 0.5797], ["Si", 0.6672, 0.1671, 0.5797], ["Si", 0.8347, 0.5008, 0.5791], ["Si", 0.0004, 0.8341, 0.5788], ["Si", 0.9995, 0.3329, 0.5793], ["C", 0.1667, 0.5, 0.5646], ["C", 0.3333, 0.8333, 0.5646], ["C", 0.1667, 1.0, 0.5646], ["C", 0.3333, 0.3333, 0.5646], ["C", 0.5, 0.6667, 0.5646], ["C", 0.5, 0.1667, 0.5646], ["C", 0.6667, 0.5, 0.5646], ["C", 0.8333, 0.8333, 0.5646], ["C", 0.6667, 1.0, 0.5646], ["C", 0.8333, 0.3333, 0.5646], ["C", 0.0, 0.6667, 0.5646], ["C", 0.0, 0.1667, 0.5646], ["Si", 0.1667, 0.5, 0.5205], ["Si", 0.3333, 0.8333, 0.5205], ["Si", 0.1667, 1.0, 0.5205], ["Si", 0.3333, 0.3333, 0.5205], ["Si", 0.5, 0.6667, 0.5205], ["Si", 0.5, 0.1667, 0.5205], ["Si", 0.6667, 0.5, 0.5205], ["Si", 0.8333, 0.8333, 0.5205], ["Si", 0.6667, 1.0, 0.5205], ["Si", 0.8333, 0.3333, 0.5205], ["Si", 0.0, 0.6667, 0.5205], ["Si", 0.0, 0.1667, 0.5205], ["C", 0.1667, 0.6667, 0.5058], ["C", 0.3333, 0.0, 0.5058], ["C", 0.1667, 0.1667, 0.5058], ["C", 0.3333, 0.5, 0.5058], ["C", 0.5, 0.8333, 0.5058], ["C", 0.5, 0.3333, 0.5058], ["C", 0.6667, 0.6667, 0.5058], ["C", 0.8333, 0.0, 0.5058], ["C", 0.6667, 0.1667, 0.5058], ["C", 0.8333, 0.5, 0.5058], ["C", 0.0, 0.8333, 0.5058], ["C", 0.0, 0.3333, 0.5058], ["Si", 0.1667, 0.6667, 0.4619], ["Si", 0.3333, 0.0, 0.4619], ["Si", 0.1667, 0.1667, 0.4619], ["Si", 0.3333, 0.5, 0.4619], ["Si", 0.5, 0.8333, 0.4619], ["Si", 0.5, 0.3333, 0.4619], ["Si", 0.6667, 0.6667, 0.4619], ["Si", 0.8333, 0.0, 0.4619], ["Si", 0.6667, 0.1667, 0.4619], ["Si", 0.8333, 0.5, 0.4619], ["Si", 0.0, 0.8333, 0.4619], ["Si", 0.0, 0.3333, 0.4619], ["C", 1.0, 0.5, 0.4474], ["C", 0.1667, 0.8333, 0.4474], ["C", 0.0, 0.0, 0.4474], ["C", 0.1667, 0.3333, 0.4474], ["C", 0.3333, 0.6667, 0.4474], ["C", 0.3333, 0.1667, 0.4474], ["C", 0.5, 0.5, 0.4474], ["C", 0.6667, 0.8333, 0.4474], ["C", 0.5, 1.0, 0.4474], ["C", 0.6667, 0.3333, 0.4474], ["C", 0.8333, 0.6667, 0.4474], ["C", 0.8333, 0.1667, 0.4474], ["Si", 1.0, 0.5, 0.4033], ["Si", 0.1667, 0.8333, 0.4033], ["Si", 0.0, 0.0, 0.4033], ["Si", 0.1667, 0.3333, 0.4033], ["Si", 0.3333, 0.6667, 0.4033], ["Si", 0.3333, 0.1667, 0.4033], ["Si", 0.5, 0.5, 0.4033], ["Si", 0.6667, 0.8333, 0.4033], ["Si", 0.5, 1.0, 0.4033], ["Si", 0.6667, 0.3333, 0.4033], ["Si", 0.8333, 0.6667, 0.4033], ["Si", 0.8333, 0.1667, 0.4033], ["C", 0.1667, 0.6667, 0.3887], ["C", 0.3333, 0.0, 0.3887], ["C", 0.1667, 0.1667, 0.3887], ["C", 0.3333, 0.5, 0.3887], ["C", 0.5, 0.8333, 0.3887], ["C", 0.5, 0.3333, 0.3887], ["C", 0.6667, 0.6667, 0.3887], ["C", 0.8333, 0.0, 0.3887], ["C", 0.6667, 0.1667, 0.3887], ["C", 0.8333, 0.5, 0.3887], ["C", 0.0, 0.8333, 0.3887], ["C", 0.0, 0.3333, 0.3887], ["H", 0.1667, 0.6667, 0.3638], ["H", 0.3333, 0.0, 0.3638], ["H", 0.1667, 0.1667, 0.3638], ["H", 0.3333, 0.5, 0.3638], ["H", 0.5, 0.8333, 0.3638], ["H", 0.5, 0.3333, 0.3638], ["H", 0.6667, 0.6667, 0.3638], ["H", 0.8333, 0.0, 0.3638], ["H", 0.6667, 0.1667, 0.3638], ["H", 0.8333, 0.5, 0.3638], ["H", 0.0, 0.8333, 0.3638], ["H", 0.0, 0.3333, 0.3638], ["Si", 0.0011, 0.5018, 0.9995], ["Si", 0.1691, 0.8369, 0.9986], ["Si", 0.9977, 0.0066, 0.0011], ["Si", 0.1691, 0.3357, 0.9988], ["Si", 0.3371, 0.6664, 0.0017], ["Si", 0.3291, 0.1688, 0.9987], ["Si", 0.5004, 0.4989, 0.0004], ["Si", 0.67, 0.8304, 0.9999], ["Si", 0.4997, 0.9962, 0.0009], ["Si", 0.6654, 0.33, 0.9999], ["Si", 0.8299, 0.6608, 0.9998], ["Si", 0.8283, 0.1583, 0.9979], ["C", 0.168, 0.6692, 0.0137], ["C", 0.3332, 0.0019, 0.0136], ["C", 0.1662, 0.1689, 0.015], ["C", 0.3336, 0.4989, 0.0154], ["C", 0.5034, 0.8326, 0.0152], ["C", 0.499, 0.3308, 0.014], ["C", 0.6671, 0.6643, 0.0148], ["C", 0.8309, 0.9982, 0.0155], ["C", 0.666, 0.1641, 0.0141], ["C", 0.8335, 0.4978, 0.0148], ["C", 0.9995, 0.8342, 0.0122], ["C", 0.9982, 0.3312, 0.0121], ["Si", 0.1667, 0.6674, 0.0582], ["Si", 0.3331, 0.0007, 0.0581], ["Si", 0.1669, 0.1677, 0.0586], ["Si", 0.3332, 0.4994, 0.0587], ["Si", 0.5012, 0.8332, 0.0588], ["Si", 0.4994, 0.3324, 0.0582], ["Si", 0.6665, 0.6661, 0.0586], ["Si", 0.8325, 0.9998, 0.0588], ["Si", 0.6669, 0.1661, 0.0582], ["Si", 0.8331, 0.4993, 0.0585], ["Si", 0.0, 0.8334, 0.0578], ["Si", 0.9994, 0.3324, 0.0575], ["C", 0.1667, 0.5, 0.0731], ["C", 0.3333, 0.8333, 0.0731], ["C", 0.1667, 1.0, 0.0731], ["C", 0.3333, 0.3333, 0.0731], ["C", 0.5, 0.6667, 0.0731], ["C", 0.5, 0.1667, 0.0731], ["C", 0.6667, 0.5, 0.0731], ["C", 0.8333, 0.8333, 0.0731], ["C", 0.6667, 1.0, 0.0731], ["C", 0.8333, 0.3333, 0.0731], ["C", 0.0, 0.6667, 0.0731], ["C", 0.0, 0.1667, 0.0731], ["Si", 0.1667, 0.5, 0.1172], ["Si", 0.3333, 0.8333, 0.1172], ["Si", 0.1667, 1.0, 0.1172], ["Si", 0.3333, 0.3333, 0.1172], ["Si", 0.5, 0.6667, 0.1172], ["Si", 0.5, 0.1667, 0.1172], ["Si", 0.6667, 0.5, 0.1172], ["Si", 0.8333, 0.8333, 0.1172], ["Si", 0.6667, 1.0, 0.1172], ["Si", 0.8333, 0.3333, 0.1172], ["Si", 0.0, 0.6667, 0.1172], ["Si", 0.0, 0.1667, 0.1172], ["C", 0.1667, 0.6667, 0.1319], ["C", 0.3333, 0.0, 0.1319], ["C", 0.1667, 0.1667, 0.1319], ["C", 0.3333, 0.5, 0.1319], ["C", 0.5, 0.8333, 0.1319], ["C", 0.5, 0.3333, 0.1319], ["C", 0.6667, 0.6667, 0.1319], ["C", 0.8333, 0.0, 0.1319], ["C", 0.6667, 0.1667, 0.1319], ["C", 0.8333, 0.5, 0.1319], ["C", 0.0, 0.8333, 0.1319], ["C", 0.0, 0.3333, 0.1319], ["Si", 0.1667, 0.6667, 0.1758], ["Si", 0.3333, 0.0, 0.1758], ["Si", 0.1667, 0.1667, 0.1758], ["Si", 0.3333, 0.5, 0.1758], ["Si", 0.5, 0.8333, 0.1758], ["Si", 0.5, 0.3333, 0.1758], ["Si", 0.6667, 0.6667, 0.1758], ["Si", 0.8333, 0.0, 0.1758], ["Si", 0.6667, 0.1667, 0.1758], ["Si", 0.8333, 0.5, 0.1758], ["Si", 0.0, 0.8333, 0.1758], ["Si", 0.0, 0.3333, 0.1758], ["C", 1.0, 0.5, 0.1903], ["C", 0.1667, 0.8333, 0.1903], ["C", 0.0, 0.0, 0.1903], ["C", 0.1667, 0.3333, 0.1903], ["C", 0.3333, 0.6667, 0.1903], ["C", 0.3333, 0.1667, 0.1903], ["C", 0.5, 0.5, 0.1903], ["C", 0.6667, 0.8333, 0.1903], ["C", 0.5, 1.0, 0.1903], ["C", 0.6667, 0.3333, 0.1903], ["C", 0.8333, 0.6667, 0.1903], ["C", 0.8333, 0.1667, 0.1903], ["Si", 1.0, 0.5, 0.2344], ["Si", 0.1667, 0.8333, 0.2344], ["Si", 0.0, 0.0, 0.2344], ["Si", 0.1667, 0.3333, 0.2344], ["Si", 0.3333, 0.6667, 0.2344], ["Si", 0.3333, 0.1667, 0.2344], ["Si", 0.5, 0.5, 0.2344], ["Si", 0.6667, 0.8333, 0.2344], ["Si", 0.5, 1.0, 0.2344], ["Si", 0.6667, 0.3333, 0.2344], ["Si", 0.8333, 0.6667, 0.2344], ["Si", 0.8333, 0.1667, 0.2344], ["C", 0.1667, 0.6667, 0.249], ["C", 0.3333, 0.0, 0.249], ["C", 0.1667, 0.1667, 0.249], ["C", 0.3333, 0.5, 0.249], ["C", 0.5, 0.8333, 0.249], ["C", 0.5, 0.3333, 0.249], ["C", 0.6667, 0.6667, 0.249], ["C", 0.8333, 0.0, 0.249], ["C", 0.6667, 0.1667, 0.249], ["C", 0.8333, 0.5, 0.249], ["C", 0.0, 0.8333, 0.249], ["C", 0.0, 0.3333, 0.249], ["H", 0.1667, 0.6667, 0.2739], ["H", 0.3333, 0.0, 0.2739], ["H", 0.1667, 0.1667, 0.2739], ["H", 0.3333, 0.5, 0.2739], ["H", 0.5, 0.8333, 0.2739], ["H", 0.5, 0.3333, 0.2739], ["H", 0.6667, 0.6667, 0.2739], ["H", 0.8333, 0.0, 0.2739], ["H", 0.6667, 0.1667, 0.2739], ["H", 0.8333, 0.5, 0.2739], ["H", 0.0, 0.8333, 0.2739], ["H", 0.0, 0.3333, 0.2739], ["Sc", 0.2209, 0.681, 0.8654], ["O", 0.6163, 0.3792, 0.731], ["O", 0.9936, 0.1774, 0.7282], ["Al", 0.6888, 0.7611, 0.7515], ["O", 0.4428, 0.7546, 0.8573], ["Sc", 0.1117, 0.9871, 0.9342], ["O", 0.8334, 0.6715, 0.8339], ["O", 0.3121, 0.7459, 0.9128], ["Al", 0.8404, 0.9986, 0.9334], ["O", 0.1694, 0.4772, 0.7207], ["O", 0.3064, 0.1767, 0.9604], ["O", 0.675, 0.1601, 0.8752], ["Al", 0.8341, 0.4677, 0.9407], ["O", 0.8052, 0.1233, 0.9602], ["Al", 0.3154, 0.4817, 0.6971], ["O", 0.004, 0.5153, 0.961], ["Al", 0.0097, 0.1803, 0.7711], ["O", 0.6613, 0.9469, 0.9129], ["Al", 0.3743, 0.1395, 0.8867], ["O", 0.3283, 0.3512, 0.7234], ["Sc", 0.6733, 0.5415, 0.6995], ["O", 0.1842, 0.0175, 0.8901], ["O", 0.8633, 0.4151, 0.8528], ["O", 0.4843, 0.5017, 0.675], ["O", 0.1621, 0.8353, 0.676], ["O", 0.3449, 0.671, 0.964], ["O", 0.4527, 0.1653, 0.8488], ["Al", 0.7741, 0.0511, 0.8104], ["O", 0.4245, 0.7086, 0.7889], ["O", 0.671, 0.3703, 0.6737], ["O", 0.4315, 0.0482, 0.9122], ["O", 0.4965, 0.4944, 0.9626], ["O", 0.1697, 0.3251, 0.6748], ["Sc", 0.6495, 0.1394, 0.9286], ["Al", 0.0289, 0.1151, 0.8606], ["Al", 0.8785, 0.8367, 0.8104], ["O", 0.9603, 0.1255, 0.8994], ["O", 0.4659, 0.3852, 0.7855], ["O", 0.852, 0.6871, 0.6746], ["Al", 0.3457, 0.8931, 0.9363], ["O", 0.1716, 0.9879, 0.7258], ["Sc", 0.7969, 0.9834, 0.7082], ["O", 0.4784, 0.5376, 0.8332], ["O", 0.3379, 0.0015, 0.784], ["O", 0.8197, 0.5621, 0.9079], ["Al", 0.5216, 0.7188, 0.8235], ["Al", 0.7816, 0.689, 0.9251], ["O", 0.166, 0.1497, 0.7768], ["Al", 0.6545, 0.2817, 0.8482], ["Sc", 0.1677, 0.1667, 0.7078], ["Sc", 0.173, 0.6649, 0.7123], ["O", 0.6681, 0.3075, 0.8066], ["O", 0.6429, 0.4399, 0.8596], ["Al", 0.1773, 0.9909, 0.7696], ["Al", 0.3147, 0.9823, 0.697], ["O", 0.0065, 0.9527, 0.8421], ["O", 0.4939, 0.9827, 0.9627], ["Al", 0.4825, 0.4128, 0.7466], ["Sc", 0.508, 0.7202, 0.9297], ["O", 0.5701, 0.5955, 0.7331], ["Al", 0.9896, 0.3404, 0.706], ["Sc", 0.9629, 0.3988, 0.8142], ["O", 0.9934, 0.0327, 0.9635], ["Sc", 0.2826, 0.3237, 0.8091], ["Sc", 0.9176, 0.2929, 0.8833], ["Al", 0.4134, 0.0223, 0.8214], ["O", 0.0232, 0.8274, 0.7837], ["O", 0.3456, 0.8713, 0.7227], ["Sc", 0.4833, 0.4852, 0.8791], ["O", 0.8444, 0.8323, 0.7258], ["O", 0.7025, 0.8741, 0.8329], ["O", 0.7118, 0.7071, 0.7882], ["O", 0.3148, 0.1395, 0.6769], ["O", 0.0419, 0.7098, 0.8729], ["O", 0.9044, 0.8707, 0.9195], ["Al", 0.9845, 0.825, 0.7032], ["O", 0.9934, 0.6869, 0.7252], ["O", 0.6766, 0.3287, 0.9618], ["O", 0.3541, 0.505, 0.9147], ["O", 0.2045, 0.252, 0.8502], ["O", 0.1713, 0.6668, 0.7621], ["O", 0.5776, 0.0113, 0.8151], ["O", 0.4944, 0.0391, 0.677], ["O", 0.6273, 0.6585, 0.9045], ["O", 0.6836, 0.8241, 0.9617], ["O", 0.0009, 0.9898, 0.6777], ["O", 0.5997, 0.1348, 0.7491], ["Sc", 0.6169, 0.948, 0.8667], ["O", 0.1436, 0.3809, 0.7872], ["Al", 0.2365, 0.5853, 0.7872], ["Al", 0.1129, 0.8849, 0.8591], ["O", 0.8394, 0.1787, 0.6784], ["O", 0.8896, 0.4924, 0.7809], ["O", 0.3256, 0.6416, 0.677], ["O", 0.9063, 0.17, 0.841], ["O", 0.0086, 0.4858, 0.677], ["Al", 0.8542, 0.5749, 0.8662], ["Al", 0.7502, 0.2985, 0.7682], ["Al", 0.3512, 0.3583, 0.9401], ["O", 0.6478, 0.8994, 0.7433], ["O", 0.8314, 0.3237, 0.9198], ["O", 0.8875, 0.0009, 0.7889], ["O", 0.8202, 0.6331, 0.9618], ["O", 0.1894, 0.3522, 0.9603], ["O", 0.8544, 0.2151, 0.7844], ["Al", 0.006, 0.666, 0.7659], ["O", 0.8461, 0.3317, 0.7286], ["O", 0.1043, 0.4818, 0.8893], ["Sc", 0.6511, 0.5071, 0.8125], ["O", 0.1854, 0.8615, 0.9587], ["Sc", 0.6575, 0.2285, 0.7072], ["Sc", 0.1833, 0.5239, 0.9313], ["Sc", 0.4757, 0.9256, 0.7601], ["O", 0.1545, 0.5741, 0.8237], ["O", 0.2699, 0.8889, 0.844], ["O", 0.6743, 0.848, 0.676], ["O", 0.4065, 0.3001, 0.9053]]}, "definitions": "The barrier for holes is the channel's valence edge less the insulator's, and that for electrons is the insulator's conduction edge less the channel's. By our own rule, the glass's valence edge passes over one filled level for every 20 anions, which in oxides usually puts it 0.2 to 0.7 eV under the highest, and with nitrogen can put it further. Its conduction edge passes over up to as many empty levels that are spread over fewer than ten atoms.", "run_times": ["r²SCAN and HSE06 on the channel's crystal (8 atoms): 8 s on 16 vCPUs (Intel Xeon).", "melt, quench and vibrations of the glass with PET-MAD, 6 runs (120 atoms): 1,468 to 2,858 s each on 4 vCPUs (AMD EPYC, Intel Xeon).", "r²SCAN relaxation of the glass in the DFT code, 6 runs (120 atoms): 139 to 681 s each on 16 vCPUs (AMD EPYC).", "levels of the glass in the DFT code, once with HSE06 and twice with dielectric-dependent PBE0, 6 runs (120 atoms): 236 to 462 s each on 16 vCPUs (AMD EPYC, Intel Xeon).", "melt and quench of the insulator on the channel with PET-MAD, 10 runs (285 atoms): 1,368 to 2,111 s each on 16 vCPUs (AMD EPYC).", "r²SCAN relaxation of the stack in the DFT code, 10 runs (381 atoms): 144 to 505 s each on 16 vCPUs (AMD EPYC, Intel Xeon)."]}